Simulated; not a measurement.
{"material": "amorphous SiO₂/largely crystalline HfO₂ with an oxide layer of 50% La and 50% Na", "family": "dipole layers between amorphous silica and largely crystalline hafnia", "design": {"dopant": "Na", "codopant": "La", "share": 50}, "added_cations_1e14_per_cm2": {"La": 3.63, "Na": 3.63}, "method": "Learned potentials made this structure. NEP89 quenched the two films, and PET-MAD relaxed them, and then, with every mass set to 25 u, melted the middle of the stack at 5000 K, held it at 3200 K for 4.5 ps, cooled it to 1400 K in 9 ps and then to 100 K, and relaxed it. r²SCAN at 500 eV (PAW, Γ point, dipole correction) then relaxed it for up to 12 steps, towards 0.12 eV/Å. Atoms tagged 0 stayed where the potentials put them, and those tagged 2 moved as one body. The undoped stacks' and crystalline oxides' values were calculated beforehand in the DFT code, with the same PAW files. A threshold shift is the vacuum step of a blank, which is the same stack with a layer of HfO₂, less this stack's.", "check_against_measurements": "This method missed its check: for six elements, differences between mean shifts were 0.32 V off, where 0.25 was allowed and predicting no change gives 0.44. That supports a large change's direction, and not its size. The other quantities are unchecked. No measured shift was compared for Na.", "limits": "There is no silicon channel, gate metal or fixed charge, and the layer was put at the interface by hand. The potentials have no explicit long-range electrostatics. PET-MAD's energies favour large dipoles more than r²SCAN's do, so it probably exaggerates differences between layers. The slab's free faces can set its gap. The melt's height is fixed by an assumed volume for each oxide, which the added thickness mostly repeats.", "note": "This is one small glass. Its step scatters from glass to glass by 0.6 to 1.2 V, depending on the layer, so only the mean of many is a prediction. A state's shares are as the DFT code divides it among the atoms, and another division would give other shares.", "zero_of_the_shifts": "The blank only adds HfO₂ to HfO₂, which should shift nothing, yet its vacuum step lies 0.26 ± 0.05 V from that of the stack with no layer, for an unknown cause. So the zero of these shifts is unsure by about that much, and those from the blank were mostly more negative than the measured ones.", "threshold_shift_of_all_cells_V": {"mean": -1.167, "standard_error": 0.083, "cells": 125, "mean_from_the_stack_with_no_layer": -0.897}, "r2SCAN": {"vacuum_step_hafnia_less_silica_eV": -0.621, "slab_gap_eV": 4.099, "highest_filled_state_shares": {"O": 0.94, "Si": 0.02, "Hf": 0.02, "Na": 0.0, "La": 0.01}, "lowest_empty_state_shares": {"O": 0.39, "Si": 0.0, "Hf": 0.61, "Na": 0.0, "La": 0.0}, "threshold_shift_V": -1.275, "largest_force_left_eV_per_angstrom": 0.061, "dopants": {"La": {"effective_coordination_number": 5.35, "oxygen_bond_angstrom": 2.421, "share_of_its_oxygens_on_Si": 0.68, "share_of_its_oxygens_on_Hf": 0.47}, "Na": {"effective_coordination_number": 4.24, "oxygen_bond_angstrom": 2.421, "share_of_its_oxygens_on_Si": 0.95, "share_of_its_oxygens_on_Hf": 0.25}}, "Si_O_Si_bridges": 40, "oxygens_on_one_Si": 16, "O_O_bonds": 0}, "structure_from_the_learned_potentials": {"cell_angstrom": [10.5, 10.5, 29.0], "elements": "O O O O Si Si O Si Si Si Si O O Si O O O O Si O O O Si O O O Si Si O Si Si Si Si O O O O Si O O O Si O Si O O O O Si O O O O O O Si Si O Si O O O O O Si O O O O Si O O Hf O O O O O O O O O O O O O O Hf O Hf O Hf O O Hf O O O O O Hf Hf O Hf O O O O O Hf O Hf Hf Hf O Hf O Hf O Hf O O O O O O Hf Hf Hf O Hf O O O Hf Hf Hf O O O O Hf Hf O O Na La O O La Na O O O La Na Na La O O", "tags": "1110011010111111010010010010010001010111011110111000001101001110101001011121111211222112221122121211212122222221122212121212111222121121211211121111111111111111", "positions_angstrom": [[9.954, 1.427, 10.839], [9.417, 7.046, 11.839], [0.43, 5.257, 13.05], [1.158, 9.436, 7.364], [10.282, 9.322, 8.17], [7.839, 7.196, 12.071], [2.136, 3.256, 13.752], [3.871, 9.848, 6.678], [8.862, 1.923, 14.302], [7.702, 5.45, 6.629], [3.421, 0.37, 9.513], [4.483, 6.899, 11.108], [1.586, 3.815, 11.123], [9.912, 8.117, 16.387], [5.377, 4.736, 12.302], [8.608, 2.748, 12.85], [6.388, 6.367, 6.43], [7.373, 0.911, 11.489], [8.786, 3.986, 9.022], [4.925, 8.612, 6.508], [10.239, 4.525, 9.369], [4.45, 1.598, 8.999], [5.206, 7.167, 7.191], [1.36, 7.773, 12.99], [5.641, 7.363, 8.756], [8.546, 9.056, 5.59], [4.416, 6.008, 12.539], [4.771, 2.083, 7.486], [7.656, 3.997, 5.895], [1.173, 4.931, 9.993], [1.164, 9.407, 5.752], [3.706, 4.853, 8.086], [9.131, 0.048, 5.993], [4.927, 4.964, 9.287], [3.899, 6.18, 7.15], [8.067, 3.268, 10.328], [9.299, 10.493, 7.622], [8.572, 2.063, 11.366], [7.608, 8.855, 12.046], [2.942, 2.16, 15.938], [9.624, 7.906, 7.709], [0.456, 6.741, 12.211], [4.593, 7.104, 13.717], [7.231, 10.308, 12.786], [4.144, 10.237, 10.768], [0.422, 7.996, 5.344], [1.906, 0.927, 9.697], [7.037, 6.556, 10.729], [5.569, 6.343, 10.035], [3.931, 3.467, 7.254], [6.352, 2.299, 7.354], [4.395, 0.877, 6.443], [0.125, 0.099, 5.286], [2.744, 9.601, 5.493], [8.295, 0.428, 13.893], [0.691, 0.323, 10.673], [9.46, 7.758, 6.074], [1.084, 6.361, 10.716], [7.792, 2.586, 6.7], [8.871, 6.288, 5.853], [7.337, 6.486, 13.403], [4.182, 4.421, 14.989], [8.868, 8.273, 15.197], [8.246, 1.367, 5.711], [2.836, 3.597, 15.255], [8.867, 2.793, 7.911], [1.338, 10.424, 12.05], [2.251, 5.004, 8.785], [7.91, 5.144, 8.235], [1.756, 4.351, 12.663], [3.472, 9.816, 8.266], [0.025, 9.592, 9.745], [4.327, 0.654, 16.154], [5.784, 1.067, 18.489], [1.395, 9.45, 23.711], [3.471, 4.654, 17.85], [0.28, 6.71, 16.362], [8.228, 2.445, 20.102], [3.212, 7.661, 17.863], [6.638, 5.952, 23.714], [2.97, 9.38, 20.057], [0.437, 4.71, 18.305], [1.71, 7.7, 21.894], [9.453, 9.455, 23.661], [9.45, 5.959, 23.668], [6.026, 3.848, 18.436], [0.232, 2.266, 19.435], [5.49, 0.702, 23.282], [4.24, 4.209, 21.701], [8.082, 5.955, 22.192], [5.468, 9.402, 19.729], [4.506, 7.584, 19.508], [4.24, 0.702, 21.696], [6.966, 4.204, 21.898], [7.035, 5.661, 18.284], [6.965, 0.703, 21.898], [3.031, 5.952, 20.01], [4.196, 5.962, 23.659], [0.897, 7.358, 18.947], [5.695, 2.162, 15.982], [5.494, 4.204, 23.286], [4.182, 0.575, 19.586], [6.964, 7.704, 21.9], [4.307, 4.267, 19.534], [1.713, 0.702, 21.894], [9.492, 0.703, 21.708], [9.452, 2.453, 23.663], [6.639, 9.454, 23.714], [1.711, 4.206, 21.888], [2.828, 9.451, 22.178], [4.197, 9.454, 23.651], [9.466, 0.799, 19.584], [1.818, 9.162, 18.266], [0.248, 0.702, 23.289], [9.491, 4.206, 21.709], [5.49, 7.703, 23.286], [5.801, 10.059, 13.404], [0.248, 4.202, 23.29], [8.859, 8.151, 17.746], [0.245, 7.7, 23.292], [8.557, 5.999, 19.794], [1.394, 5.948, 23.712], [8.237, 9.452, 20.039], [1.395, 2.455, 23.705], [5.61, 5.897, 19.796], [3.456, 2.436, 20.012], [7.03, 2.361, 17.429], [2.831, 5.953, 22.181], [8.08, 9.454, 22.19], [4.197, 2.454, 23.65], [9.646, 3.914, 19.572], [6.639, 2.453, 23.71], [0.249, 9.731, 19.447], [6.224, 7.602, 18.109], [8.082, 2.453, 22.188], [9.634, 7.892, 19.602], [2.829, 2.455, 22.176], [8.279, 0.72, 17.905], [8.019, 2.801, 15.422], [9.493, 7.7, 21.708], [1.791, 4.698, 15.919], [1.944, 5.872, 17.846], [6.877, 9.606, 18.289], [4.24, 7.702, 21.698], [2.899, 5.481, 12.64], [6.194, 9.42, 10.13], [6.586, 7.905, 15.194], [5.95, 9.804, 16.519], [8.476, 3.964, 17.869], [3.319, 9.243, 12.765], [1.243, 0.496, 14.894], [3.201, 0.155, 17.828], [10.322, 2.151, 14.857], [7.055, 5.705, 16.263], [6.284, 4.28, 14.47], [5.49, 3.055, 10.727], [2.378, 6.679, 14.728], [9.981, 4.41, 15.963], [3.362, 10.085, 14.853], [0.584, 9.256, 16.644]]}, "structure_after_r2SCAN": {"cell_angstrom": [10.5, 10.5, 29.0], "elements": "O O O O Si Si O Si Si Si Si O O Si O O O O Si O O O Si O O O Si Si O Si Si Si Si O O O O Si O O O Si O Si O O O O Si O O O O O O Si Si O Si O O O O O Si O O O O Si O O Hf O O O O O O O O O O O O O O Hf O Hf O Hf O O Hf O O O O O Hf Hf O Hf O O O O O Hf O Hf Hf Hf O Hf O Hf O Hf O O O O O O Hf Hf Hf O Hf O O O Hf Hf Hf O O O O Hf Hf O O Na La O O La Na O O O La Na Na La O O", "tags": "1110011010111111010010010010010001010111011110111000001101001110101001011121111211222112221122121211212122222221122212121212111222121121211211121111111111111111", "positions_angstrom": [[9.937, 1.396, 10.814], [9.366, 6.905, 11.781], [0.361, 5.119, 12.966], [1.158, 9.436, 7.364], [10.282, 9.322, 8.17], [7.79, 7.047, 11.98], [2.066, 3.075, 13.619], [3.871, 9.848, 6.678], [8.765, 1.718, 14.189], [7.702, 5.45, 6.629], [3.411, 0.373, 9.51], [4.475, 6.796, 11.086], [1.549, 3.729, 11.034], [9.677, 7.858, 16.194], [5.267, 4.559, 12.236], [8.457, 2.619, 12.794], [6.388, 6.367, 6.43], [7.346, 0.775, 11.353], [8.786, 3.986, 9.022], [4.925, 8.612, 6.508], [10.232, 4.535, 9.327], [4.45, 1.598, 8.999], [5.206, 7.167, 7.191], [1.26, 7.668, 13.0], [5.641, 7.363, 8.756], [8.546, 9.056, 5.59], [4.346, 5.853, 12.482], [4.771, 2.083, 7.486], [7.656, 3.997, 5.895], [1.161, 4.902, 9.966], [1.164, 9.407, 5.752], [3.706, 4.853, 8.086], [9.131, 0.048, 5.993], [4.938, 4.927, 9.238], [3.899, 6.18, 7.15], [8.054, 3.224, 10.298], [9.299, 10.493, 7.622], [8.512, 1.968, 11.293], [7.561, 8.701, 11.866], [2.753, 1.941, 15.829], [9.624, 7.906, 7.709], [0.396, 6.63, 12.187], [4.492, 6.922, 13.684], [7.21, 10.128, 12.641], [4.137, 10.216, 10.745], [0.422, 7.996, 5.344], [1.892, 0.915, 9.696], [7.04, 6.382, 10.637], [5.564, 6.287, 9.992], [3.931, 3.467, 7.254], [6.352, 2.299, 7.354], [4.395, 0.877, 6.443], [0.125, 0.099, 5.286], [2.744, 9.601, 5.493], [8.323, 0.218, 13.709], [0.676, 0.299, 10.663], [9.46, 7.758, 6.074], [1.074, 6.323, 10.701], [7.792, 2.586, 6.7], [8.871, 6.288, 5.853], [7.217, 6.316, 13.265], [4.031, 4.213, 14.94], [8.686, 8.054, 14.974], [8.246, 1.367, 5.711], [2.671, 3.393, 15.168], [8.867, 2.793, 7.911], [1.302, 10.362, 12.036], [2.251, 5.004, 8.785], [7.91, 5.144, 8.235], [1.691, 4.221, 12.588], [3.472, 9.816, 8.266], [0.022, 9.566, 9.742], [4.091, 0.421, 16.046], [5.476, 0.761, 18.314], [1.072, 9.087, 23.511], [3.175, 4.26, 17.685], [0.047, 6.454, 16.201], [7.921, 2.086, 19.896], [2.936, 7.324, 17.665], [6.315, 5.589, 23.514], [2.666, 9.032, 19.867], [0.143, 4.422, 18.148], [1.387, 7.337, 21.694], [9.13, 9.092, 23.461], [9.126, 5.596, 23.468], [5.753, 3.525, 18.253], [-0.067, 1.921, 19.208], [5.167, 0.34, 23.082], [3.917, 3.847, 21.501], [7.759, 5.593, 21.992], [5.156, 9.069, 19.555], [4.216, 7.244, 19.323], [3.917, 0.34, 21.496], [6.642, 3.842, 21.698], [6.76, 5.331, 18.118], [6.642, 0.341, 21.698], [2.734, 5.601, 19.807], [3.873, 5.599, 23.459], [0.62, 7.041, 18.787], [5.508, 1.875, 15.818], [5.171, 3.841, 23.085], [3.873, 0.239, 19.398], [6.641, 7.341, 21.7], [4.036, 3.906, 19.344], [1.39, 0.34, 21.694], [9.169, 0.341, 21.508], [9.129, 2.091, 23.462], [6.316, 9.091, 23.514], [1.387, 3.843, 21.688], [2.505, 9.089, 21.978], [3.874, 9.092, 23.451], [9.182, 0.447, 19.392], [1.533, 8.832, 18.089], [-0.076, 0.339, 23.089], [9.168, 3.843, 21.509], [5.166, 7.34, 23.086], [5.79, 9.89, 13.283], [-0.075, 3.84, 23.089], [8.598, 7.836, 17.535], [-0.078, 7.338, 23.092], [8.251, 5.661, 19.609], [1.071, 5.586, 23.512], [7.933, 9.096, 19.848], [1.072, 2.093, 23.505], [5.31, 5.563, 19.614], [3.147, 2.087, 19.825], [6.805, 2.03, 17.293], [2.507, 5.591, 21.98], [7.757, 9.091, 21.99], [3.874, 2.092, 23.45], [9.363, 3.562, 19.389], [6.316, 2.091, 23.509], [-0.046, 9.386, 19.265], [5.948, 7.274, 17.932], [7.759, 2.091, 21.988], [9.343, 7.55, 19.4], [2.506, 2.092, 21.976], [7.994, 0.36, 17.73], [7.854, 2.475, 15.321], [9.169, 7.338, 21.508], [1.578, 4.482, 15.77], [1.69, 5.546, 17.707], [6.57, 9.281, 18.137], [3.916, 7.339, 21.498], [2.818, 5.37, 12.577], [6.173, 9.433, 10.003], [6.408, 7.658, 15.07], [5.676, 9.512, 16.373], [8.204, 3.638, 17.716], [3.261, 9.07, 12.631], [1.042, 0.232, 14.617], [2.904, -0.17, 17.65], [10.222, 2.01, 14.719], [6.924, 5.399, 16.099], [6.12, 3.978, 14.373], [5.492, 2.98, 10.656], [2.254, 6.553, 14.707], [9.736, 4.204, 15.826], [3.205, 9.887, 14.687], [0.328, 9.003, 16.467]]}, "run_times": ["melt and quench of 2 cells with the learned potential PET-MAD, 64 runs (160 atoms): 2,275 to 6,032 s each on 4 vCPUs (AMD EPYC, Intel Xeon).", "r²SCAN relaxation, 125 runs (160 atoms): 146 to 963 s each on 16 vCPUs (AMD EPYC, Intel Xeon).", "HSE06 single point, 4 runs (160 atoms): 442 to 851 s each on 16 vCPUs (AMD EPYC, Intel Xeon)."]}